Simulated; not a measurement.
{"formula": "Ac2NiRhO6", "space_group": "P2_1/c", "property": "relaxed structure and formation energy", "method": {"name": "r²SCAN+U (U = 2.4 eV on Ni)", "program": "dft", "known_error": "On oxides and halides with a U in our tests, it missed measured formation enthalpies by 0.03 eV per atom and volumes by 1% on average."}, "notes": ["A learned potential took the relaxation's first steps, and DFT finished it. No distortion of lower symmetry was looked for, except any that an order of spins or orbitals brings, so the crystal may be unstable against one.", "The values with spin–orbit coupling rest on a further run, with no atom moved and the spins started along c. All the others leave it out.", "The hull is built from a list of measured and predicted phases of these elements, in the same method. Most of those were relaxed by a learned potential and then loosely by DFT, which in a few left the potential's cell as it was.", "The energies of the metals with a U, and of O₂, F₂ and Cl₂, each have a shift that is fitted to measured formation enthalpies.", "A label such as O1 counts that element's sites, in the structure's order.", "The formation energy is relative to Ni's fitted energy, fcc Rh, fcc Ac and O₂'s fitted energy.", "Our list of phases has no other structure of this formula, so none was compared.", "Actinium has no stable isotope, so this crystal is radioactive.", "Its gap is called direct or indirect in the zone of the magnetic cell, which is twice as large as the crystal's primitive cell and folds its bands.", "The magnetic orders were compared without spin–orbit coupling, which is strong on Rh, and can change which is lowest.", "r²SCAN+U can choose the wrong magnetic order, or give one to a crystal that really has none."], "caution": "Some of these results are doubtful; see the notes after them.", "structure": {"cell": {"a": 5.721, "b": 5.636, "c": 9.81, "beta": 126.02}, "sites": [["Ni", "2a", 0, 0, 0], ["Rh", "2d", 0.5, 0, 0.5], ["Ac", "4e", 0.2529, 0.02, 0.7492], ["O", "4e", 0.1926, 0.0028, 0.2537], ["O", "4e", 0.2626, 0.7262, 0.036], ["O", "4e", 0.3078, 0.2322, 0.0304]], "relaxed_in": "r²SCAN+U (U = 2.4 eV on Ni)", "before_relaxation": {"source": "a calculated one from the Alexandria database", "space_group": "P2_1/c", "cell": {"a": 5.722, "b": 5.709, "c": 9.89, "beta": 125.35}, "sites": [["Ni", "2a", 0, 0, 0], ["Rh", "2d", 0.5, 0, 0.5], ["Ac", "4e", 0.2549, 0.0329, 0.7497], ["O", "4e", 0.1843, 0.0103, 0.2525], ["O", "4e", 0.257, 0.7142, 0.0371], ["O", "4e", 0.3237, 0.2187, 0.0365]]}}, "values": {"formation_energy_eV_per_atom": -2.503, "energy_above_hull_meV_per_atom": 0, "band_gap_eV": 0.26, "gap_is_direct": false, "least_direct_gap_eV": 0.29, "density_g_per_cm3": 9.24, "volume_Å3_per_atom": 12.79, "magnetic_order": "antiferromagnetic", "kind_of_order_is_decided_in_this_method": true, "net_moment_μB_per_formula_unit": 0.0, "formation_energy_with_spin_orbit_eV_per_atom": -2.5, "band_gap_with_spin_orbit_eV": 0.2, "dimensions_of_bonding": 3, "is_polar": false, "nearest_neighbours_Å": {"Rh–O": 1.98, "Ni–O": 2.03, "Ac–O": 2.54}, "neighbours": {"Ni": "6 O (2 at 2.03, 2 at 2.04 and 2 at 2.07 Å) [NiO₆ octahedron]", "Rh": "6 O (2 at 1.98, 2 at 1.99 and 2 at 2.04 Å) [RhO₆ octahedron]", "Ac": "12 O at 2.54 to 3.24 Å [distorted AcO₁₂ cuboctahedron]", "O1": "1 Rh at 1.98 Å, 1 Ni at 2.04 Å (Rh–O–Ni 160°) and 3 Ac (1 at 2.54, 1 at 2.72 and 1 at 2.97 Å)", "O2": "1 Ni at 2.03 Å, 1 Rh at 2.04 Å (Ni–O–Rh 161°) and 3 Ac (1 at 2.54, 1 at 2.70 and 1 at 2.86 Å)", "O3": "1 Rh at 1.99 Å, 1 Ni at 2.07 Å (Rh–O–Ni 163°) and 4 Ac at 2.57 to 3.18 Å"}, "shortest_distances_of_other_pairs_Å": {"Ni–Ac": 3.35, "Rh–Ac": 3.36, "Ac–Ac": 3.96, "Ni–Rh": 3.97}, "lowest_mixture_of_other_formulas": [{"formula": "AcNiO3", "space_group": "Pm-3m", "share_of_atoms": 0.5, "formation_energy_eV_per_atom": -2.481, "structure_is_from": "the Materials Project"}, {"formula": "AcRhO3", "space_group": "Pnma", "share_of_atoms": 0.5, "formation_energy_eV_per_atom": -2.445, "structure_is_by_analogy": true}], "energy_above_that_mixture_meV_per_atom": -41}, "notes_on_the_results": {"notes": ["Through its 6 O, Ni shares faces with 8 Ac, and corners with 6 Rh. Through its 6 O, Rh shares faces with 8 Ac, and corners with 6 Ni. Through its 12 O, Ac shares faces with 4 Ni, 4 Rh and 6 Ac, and corners with 12 Ac.", "The relaxed crystal is itself among the listed phases, one built by analogy with a form of La₂NiRhO₆.", "In its magnetic order, a distortion shifts atoms by up to 0.01 Å, which is averaged out in the structure that is given.", "Occupations of the d shells' natural orbitals, out of 1 for each spin, with U = 2.4 eV on Ni: Ni, majority 1.00, 0.99 × 2, 0.98 × 2 and minority 0.99 × 3, 0.16, 0.14.", "The electrons with a U may settle in several states, and this is the lowest that a search found in this cell.", "Spin–orbit coupling changes the gap by at most a third, and on average narrows the direct gaps by under a third of the least one, so the bands are taken not to be inverted by it. Its band edges weren't searched for again with spin–orbit coupling, so its gap with that may be too wide.", "The crystal has moments on Rh, which has no U, and in our tests on such compounds so narrow a gap in r²SCAN+U was typically a seventh of HSE06's."]}, "run_times": {"relaxation_and_ground_state": ["The learned potential PET-OMat, first guess at the structure, which DFT may not use (20 atoms): 10 s on 4 vCPUs (AMD EPYC).", "r²SCAN+U single point, 3 runs (20 atoms): from 52 s (96 k-points, light settings) to 2.4 min (36 k-points, spin-polarised) on 4 vCPUs (Intel Xeon), summing to 5.7 min.", "r²SCAN+U single point, 29 runs (spin-polarised): from 20 s (20 atoms, 96 k-points, light settings) to 11 min (40 atoms, 180 k-points) on 16 vCPUs, summing to 66 min.", "r²SCAN+U search for the lowest filling of the orbitals, 2 runs (spin-polarised, light settings): 2.5 min (40 atoms, 9 k-points) and 3.0 min (20 atoms, 12 k-points) on 4 vCPUs (Intel Xeon).", "r²SCAN+U relaxation, 3 runs (spin-polarised): from 8.7 min to 26 min (both of those: 40 atoms, 36 k-points, 10 steps) on 16 vCPUs, summing to 48 min.", "r²SCAN+U single point with band energies, 3 runs (40 atoms, spin-polarised): from 2.5 min (32 k-points, bands at 14 k-points) to 22 min (180 k-points, bands at 109 k-points) on 16 vCPUs (Intel Xeon), summing to 38 min.", "r²SCAN+U+SOC single point with band energies (40 atoms, 32 k-points, bands at 14 k-points): 16 min on 32 vCPUs (Intel Xeon).", "Together these used 50 vCPU-hours."]}}